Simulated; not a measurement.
{"formula": "C8H6Br2O4", "space_group": "P2_1/c", "property": "relaxed structure and formation energy", "method": {"name": "r²SCAN+rVV10", "program": "dft", "known_error": "On molecular and organic crystals with hydrogen in our tests, none with a Hubbard U, it put 14 formation energies 0.1 eV per atom below their measured enthalpies, and made volumes 5% too small, on average. Its competing phases and elements may have used any of our builds. Put on one zero, their energies agreed within 0.13 meV per atom in nine of ten, but about one magnetic run in fifty ended in another state."}, "notes": ["The hull is built from a list of measured and predicted phases of these elements, in the same method. Most of those were relaxed by a learned potential and then loosely by DFT, which in a few left the potential's cell as it was.", "The formation energy leaves out zero-point energy, which matters with so much hydrogen.", "The cohesive energy is relative to free atoms, and not to free molecules.", "An organic compound can lie far above the hull and still keep, since its bonds change only over high barriers.", "The groups are judged by their atoms' distances, and leave out bonds to metals.", "A label such as C1 counts that element's sites, in the structure's order.", "The formation energy is relative to graphite, H₂ molecules, O₂ molecules and solid Br₂.", "Our list of phases has no other structure of this formula, so none was compared."], "caution": "Some of these results are doubtful; see the notes after them.", "values": {"formation_energy_eV_per_atom": -0.26, "energy_above_hull_meV_per_atom": 362, "cohesive_energy_eV_per_atom": 4.76, "band_gap_eV": 1.3, "gap_is_direct": false, "least_direct_gap_eV": 1.4, "density_g_per_cm3": 2.41, "volume_Å3_per_atom": 11.24, "magnetic_order": "none", "covalent_groups_of_non_metals_per_formula_unit": {"C8H6Br2O4": 1}, "dimensions_of_bonding": 0, "is_polar": false, "nearest_neighbours_Å": {"C–H": 1.09, "C–O": 1.22, "C–C": 1.36, "C–Br": 1.88}, "neighbours": {"C1 and C2": "1 O at 1.22 to 1.32 Å and 2 C at 1.36 to 1.51 Å", "C3": "2 C at 1.36 and 1.45 Å (124° apart) and 1 Br at 1.88 Å", "C4": "3 H at 1.09 Å and 1 O at 1.45 Å", "H1, H2 and H3": "1 C at 1.09 Å", "O1": "1 C at 1.22 Å", "O2": "2 C at 1.32 and 1.45 Å (125° apart)", "Br": "1 C at 1.88 Å"}, "lowest_mixture_of_other_formulas": [{"formula": "(H3O)Br", "space_group": "R3m", "share_of_atoms": 0.5, "formation_energy_eV_per_atom": -0.827, "structure_is_from": "the Materials Project"}, {"formula": "C", "share_of_atoms": 0.35}, {"formula": "CO2", "space_group": "Pa-3", "share_of_atoms": 0.15, "formation_energy_eV_per_atom": -1.384, "structure_is_from": "the Materials Project"}], "energy_above_that_mixture_meV_per_atom": 362}, "measured": ["Measured at 173 K: a = 9.446 Å, b = 5.488 Å, c = 10.643 Å and β = 120.42° (Orhan et al., Acta Crystallographica E, 2014; COD 2239601). The relaxed volume is 5.5% smaller. In the measured cell, the relaxed fractional coordinates put every atom but H within 0.09 Å of its measured place, and every H within 0.25 Å. A measured place of H is often rough, above all where it was found with X-rays, which hardly see H and put it too near the atom that it is bonded to.", "Measured: volume 11.89 Å³/atom (173 K, diffraction)."], "structure": {"cell": {"a": 9.421, "b": 5.263, "c": 10.56, "beta": 120.85}, "sites": [["C", "4e", 0.0088, 0.2121, 0.0921], ["C", "4e", 0.1492, 0.5649, 0.4998], ["C", "4e", 0.1524, 0.1268, 0.0879], ["C", "4e", 0.2995, 0.6985, 0.9055], ["H", "4e", 0.2111, 0.7466, 0.7915], ["H", "4e", 0.2795, 0.5064, 0.9308], ["H", "4e", 0.4257, 0.7226, 0.9295], ["O", "4e", 0.0112, 0.1022, 0.6629], ["O", "4e", 0.2869, 0.6207, 0.5024], ["Br", "4e", 0.3507, 0.1969, 0.7097]], "relaxed_in": "r²SCAN+rVV10", "before_relaxation": {"source": "a measured one from the Crystallography Open Database", "space_group": "P2_1/c", "cell": {"a": 9.446, "b": 5.488, "c": 10.643, "beta": 120.42}, "sites": [["C", "4e", 0.0061, 0.206, 0.0888], ["C", "4e", 0.1509, 0.5656, 0.5024], ["C", "4e", 0.152, 0.1194, 0.0866], ["C", "4e", 0.3023, 0.7112, 0.908], ["H", "4e", 0.2154, 0.7467, 0.8109], ["H", "4e", 0.2928, 0.5457, 0.932], ["H", "4e", 0.4063, 0.7333, 0.9138], ["O", "4e", 0.0091, 0.1143, 0.6574], ["O", "4e", 0.2912, 0.626, 0.5097], ["Br", "4e", 0.3483, 0.2107, 0.707]]}}, "notes_on_the_results": {"notes": ["DFT reaches this structure both by itself and after a learned potential has taken the relaxation's first steps. No distortion of lower symmetry was looked for, except any that an order of spins or orbitals brings, so the crystal may be unstable against one.", "Its volume ends 6% smaller than in the measured structure from which it began. The calculation leaves out thermal and zero-point expansion.", "The strongest bonds, judged by their lengths, form separate C₈H₆O₄Br₂ groups, and the shortest contact between those is H–O at 2.50 Å. Between atoms other than H it is C–O at 3.16 Å.", "No moments survive from a start with parallel spins.", "The band gap is indirect, from Γ to a point near k = (0, 0.4, 0). The least direct gap lies at a point near k = (0, 0.16, 0). Here k is in the reciprocal axes of the conventional cell.", "In our tests on crystals of molecules, so narrow a gap in r²SCAN+rVV10 was typically 25 to 40% narrower than HSE06's, which may itself be too narrow."]}, "run_times": {"relaxation_and_ground_state": ["The learned potential PET-MAD, first guess at the structure, which DFT may not use (40 atoms): 25 s on 4 vCPUs (AMD EPYC).", "r²SCAN+rVV10 single point, 2 runs (40 atoms, 24 k-points, spin-polarised): 10 to 13 s each on 16 vCPUs (AMD EPYC).", "r²SCAN+rVV10 relaxation, 4 runs (40 atoms): from 13 s (18 k-points, 8 steps) to 32 s (24 k-points, 14 steps) on 16 vCPUs (AMD EPYC), summing to 72 s.", "r²SCAN+rVV10 single point with band energies, 2 runs (40 atoms, 24 k-points): 9 s (bands at 23 k-points) and 11 s (bands at 73 k-points) on 16 vCPUs (AMD EPYC).", "Together these used 32 vCPU-minutes."]}}